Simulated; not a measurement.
{"formula": "BaSbO2Cl", "space_group": "Cmcm", "property": "doping limits", "method": {"name": "r²SCAN supercells of the charged native defects, at one k-point, corrected for their size, and set against HSE06's band edges", "program": "VASP 6.6.1, with our DFT code for the band edges and the permittivity, and pydefect 0.10.1 for the correction", "known_error": "Where two crystals' limits differed by 0.75 eV or more, the one with the lower value had reached the higher measured carrier density in 26 of 26 p-type pairs, mostly against three oxides, and 36 of 47 n-type ones, and in wide gaps the limits can be too hopeful by 0.7 eV or more."}, "notes": ["The limits are from vacancies of Ba, Sb, O and Cl; interstitial Ba, Sb, O and Cl; the antisites O on Ba, O on Sb, Cl on O, Cl on Ba, Cl on Sb, Ba on O, Ba on Cl, Sb on O, Sb on Cl, Sb on Ba, O on Cl and Ba on Sb. Net charges are in brackets, with any spin. With its electrons paired, each is taken at its usual charges, or, if it has none, at growing charges of both signs, up to one that is too great for it, and beyond 4 only as far as its ions' full charges lead. Unpaired electrons are tried where one of those states has a level for them. A listed state needn't be the defect's stable one anywhere in the gap, and at a high charge may include carriers that the host traps beside it. The supercell has 60 atoms, and its images lie 11.1 Å apart. There, at one mean-value k-point, away from Γ, VASP relaxed 134 defect structures with PBEsol, and then, with r²SCAN, each defect's best at each charge that it held. A relaxation stops, often at its first step in the second functional, once it is predicted to gain under 4 meV more in the first or 8 meV in the second, and that gain is counted. One that runs out of steps may have up to 50 meV left. The size correction (after Kumagai and Oba) uses a static permittivity of 9.1 to 12.3 by axis.", "A limit is the Fermi level at which the first of these native defects costs nothing, and says nothing of whether a dopant dissolves or is shallow. The growth may be as rich in Cl as the element is at 0 K, and isn't limited by the hot gas.", "The remaining notes are on the crystal's structure and ground state.", "The gap in r²SCAN is typically 20 to 30% too narrow, by our tests."], "caution": "Some of these results are doubtful; see the notes after them.", "values": {"host_band_gap_eV": 3.98, "p_type_limit_above_valence_band_eV": 0.45, "n_type_limit_below_conduction_band_eV": 0.78, "growth_for_these_limits": "the best for each doping", "are_only_lower_bounds": true}, "structure": {"cell": {"a": 5.88, "b": 12.924, "c": 5.544}, "sites": [["Ba", "4c", 0, 0.1278, 0.25], ["Sb", "4c", 0, 0.4311, 0.25], ["O", "8e", 0.2837, 0, 0], ["Cl", "4c", 0, 0.7518, 0.25]], "relaxed_in": "r²SCAN", "starting_structure": "a measured one from the Crystallography Open Database"}, "ground_state": {"method": "r²SCAN", "program": "our DFT code", "energy_above_hull_meV_per_atom": 0, "magnetic_order": "none"}, "notes_on_the_results": {"notes": ["Aligned by the mean electrostatic potential, HSE06's valence-band top lies 0.44 eV below r²SCAN's, and its conduction-band bottom 0.23 eV above r²SCAN's, whose gap is 3.31 eV with the supercell's settings. These values leave out spin–orbit coupling, which narrows the ground state's gap by 0.02 eV. The chemical potentials are bounded by the crystal's competing phases, calculated in our DFT code with r²SCAN at 0 K, and by O₂ at 1000 K and 1 bar, with free energies from CODATA and the NIST-JANAF tables. Any lower form of its own formula is ignored.", "p-type limit: 0.45 eV, counted from the valence-band top into the gap. With the Fermi level there, the O vacancy (2+) costs nothing. This is in the growth that favours p-type doping most, with chemical potentials, counted from the elements at 0 K, of −4.44 eV for Ba, −0.74 eV for Sb, −2.13 eV for O and −2.21 eV for Cl, in equilibrium with solid BaCl₂ from the Materials Project, solid BaSb₂O₆ from the Materials Project and solid Ba₃SbO₃Cl₃ (structure by analogy).", "In that growth, with the Fermi level at the valence-band top, the formation energies, in the order in which the donors would pin it, are −0.90 eV for the O vacancy (2+), −0.43 eV for the Cl vacancy (+), 0.08 eV for Sb on Ba (+), 2.39 eV for Ba on O (4+), 2.50 eV for Sb on O (4+, spin 1/2), 2.62 eV for Sb on Cl (4+), 1.98 eV for Ba on Cl (3+), 2.00 eV for interstitial Sb (3+), 0.68 eV for the O vacancy (+, spin 1/2), 3.52 eV for Sb on O (5+), 2.34 eV for Sb on Cl (3+, spin 1/2), 2.67 eV for Sb on O (3+), 0.90 eV for Cl on O (+), 3.62 eV for Ba on O (3+, spin 1/2), 2.67 eV for Sb on Cl (2+), 4.40 eV for Cl on Ba (3+, spin 1), 2.95 eV for interstitial Ba (2+), 1.56 eV for interstitial Cl (+), 6.53 eV for O on Ba (4+, spin 1), 3.38 eV for interstitial Sb (2+, spin 1/2), 3.78 eV for Sb on O (2+, spin 1/2), 4.04 eV for Ba on Cl (2+, spin 1/2), 5.00 eV for Ba on O (2+), 7.02 eV for O on Ba (2+, spin 1), 3.55 eV for Sb on Cl (+, spin 1/2), 4.80 eV for Sb on O (+), 4.87 eV for Cl on Ba (+, spin 1), 5.76 eV for interstitial Ba (+, spin 1/2), 6.76 eV for Ba on Cl (+, spin 1), 6.84 eV for O on Ba (+, spin 1/2), 6.95 eV for O on Sb (+) and 7.01 eV for Ba on O (+, spin 1/2). Where a defect costs more at a greater charge, by these energies it never takes that charge with the Fermi level in the gap. Around the O vacancy (2+), its 2 nearest Sb (at first 2.08 Å away) move about 0.3 Å outwards.", "n-type limit: 0.78 eV, counted from the conduction-band bottom into the gap. With the Fermi level there, the Ba vacancy (2−) costs nothing. This is in the growth that favours n-type doping most, with chemical potentials, counted from the elements at 0 K, of −3.69 eV for Ba, 0.00 eV for Sb, −2.62 eV for O and −2.71 eV for Cl, in equilibrium with elemental Sb, solid Ba₃SbO₃Cl₃ (structure by analogy) and solid Ba₂Sb₂O₅ from the Materials Project. The limit depends on how stable solid Ba₃SbO₃Cl₃ really is, for which only a predicted structure was used.", "In that growth, with the Fermi level at the conduction-band bottom, the formation energies, in the order in which the acceptors would pin it, are −1.55 eV for the Ba vacancy (2−), −1.16 eV for interstitial O (2−), −1.66 eV for the Sb vacancy (3−), −0.52 eV for Ba on Sb (−), −1.35 eV for O on Ba (4−), −0.54 eV for Sb on Cl (2−), −1.07 eV for Cl on Sb (4−), −0.32 eV for Cl on Ba (3−), −0.28 eV for O on Ba (3−, spin 1/2), −0.06 eV for O on Cl (−), 0.11 eV for O on Sb (5−), 0.18 eV for Sb on Cl (3−, spin 1/2), 0.33 eV for O on Cl (2−, spin 1/2), 0.68 eV for O on Sb (4−, spin 1/2), 0.41 eV for the Sb vacancy (2−, spin 1/2), 0.79 eV for Cl on Sb (3−, spin 1/2), 1.22 eV for Sb on Cl (4−), 1.03 eV for O on Ba (2−), 0.58 eV for interstitial O (−, spin 1/2), 1.84 eV for O on Sb (3−), 1.95 eV for Sb on O (3−), 0.80 eV for Sb on Cl (−, spin 1/2), 1.77 eV for the Cl vacancy (2−, spin 1/2), 1.91 eV for Cl on Ba (2−, spin 1/2), 1.12 eV for interstitial Cl (−), 1.33 eV for the Cl vacancy (−), 2.98 eV for Sb on O (2−, spin 1/2), 3.41 eV for Cl on Sb (2−), 3.60 eV for O on Sb (2−, spin 1/2), 1.94 eV for the Ba vacancy (−, spin 1/2), 6.13 eV for Ba on Cl (2−, spin 1/2), 3.42 eV for Sb on O (−), 3.43 eV for Cl on Ba (−), 4.47 eV for O on Ba (−, spin 1/2), 6.03 eV for O on Sb (−), 6.14 eV for Cl on Sb (−, spin 1/2) and 6.76 eV for Ba on Cl (−). Where a defect costs more at a greater charge, by these energies it never takes that charge with the Fermi level in the gap. For a lower form of O on Sb (5−), Ba on Cl (3−) and Ba on Cl (4−) there is only a rough estimate from PBEsol, by which each would pin the Fermi level later. Around the Ba vacancy (2−), its 4 nearest O (at first 2.73 Å away) move about 0.2 Å outwards, and its 2 nearest Cl (at first 3.18 Å away) move about 0.1 Å outwards.", "HSE06 often falls short in a gap this wide. DD-RSH-CAM, a hybrid whose exact exchange follows the crystal's screening in r²SCAN, puts the band edges 5.1 eV apart, by our DFT code and without spin–orbit coupling. In oxides that is often 0.5 eV or more too wide. With its edges in place of HSE06's, the same defects would give a p-type limit of 1.11 eV and an n-type limit of 1.22 eV. In our tests on four oxides and nitrides, published n-type limits lay within about 0.2 eV of DD-RSH-CAM's, and three p-type ones between the two hybrids'.", "Interstitial Sb (5+), interstitial Sb (4+), O on Ba (3+), O on Sb (3+), O on Sb (2+), Cl on Ba (2+), Cl on Sb (2+), Cl on Sb (+), Sb on Ba (3+) and Sb on Ba (2+) are left out, since each doesn't hold that charge here, and takes electrons from the valence band or from distant atoms. Ba on O (2−) is left out, since it doesn't hold that charge here, and gives electrons to the conduction band or to distant atoms. Whether a defect holds a charge was tested only in PBEsol or r²SCAN, so a state that is left out might be held with the Fermi level between r²SCAN's band edge and HSE06's. One of the runs for O on Ba (4−) gave no usable energy, so a cheaper form may have been missed. A hole or an electron in a wide orbital that is made of a band's own states is taken to move with that band's edge from r²SCAN to HSE06. The formation energies above include that change, which is 0.87 eV for O on Ba (2+, spin 1), 0.87 eV for O on Ba (4+, spin 1), 0.44 eV for O on Ba (+, spin 1/2), 0.23 eV for the Cl vacancy (2−, spin 1/2), 0.44 eV for the Ba vacancy (−, spin 1/2), 0.23 eV for O on Cl (2−, spin 1/2), 0.44 eV for O on Ba (−, spin 1/2), 0.47 eV for Sb on Cl (4−) and 0.23 eV for Sb on Cl (3−, spin 1/2).", "A self-trapped hole in the perfect crystal, which isn't counted here, costs nothing with the Fermi level 0.46 eV above the valence-band top, so by this method it pins the Fermi level there first."]}, "run_times": {"this_property": ["Our DFT code, r²SCAN single point (10 atoms, 48 k-points): 7 s on 4 vCPUs (AMD EPYC).", "Our DFT code, HSE06 single point with band energies (10 atoms, 36 k-points, bands at 3 k-points): 43 s on 16 vCPUs (AMD EPYC).", "Our DFT code, r²SCAN single point with band energies (10 atoms, 90 k-points, bands at 4 k-points): 10 s on 4 vCPUs (AMD EPYC).", "Our DFT code, r²SCAN DFPT Γ-point phonons, permittivity and Born charges with their ground state (10 atoms, 48 k-points, further k-points of its own for the field's response): 26 s on 16 vCPUs (AMD EPYC).", "pydefect, finite-size charge corrections, 206 runs: 2 to 4 s each on 4 vCPUs, summing to 9.1 min.", "Our DFT code, r²SCAN DFPT permittivity and Born charges with their ground state (10 atoms, 48 k-points, further k-points of its own for the field's response): 14 s on 16 vCPUs (AMD EPYC).", "Our DFT code, RPA@r²SCAN dielectric matrix at one q-point with its ground state (10 atoms, 4 k-points, 879 empty bands, 150 eV screening cutoff): 29 s on 16 vCPUs (Intel Xeon).", "Our DFT code, DD-RSH-CAM single point (10 atoms, 36 k-points): 45 s on 16 vCPUs (Intel Xeon).", "Our DFT code, DD-RSH-CAM's screened stand-in single point with band energies (10 atoms, 36 k-points, bands at 3 k-points): 38 s on 16 vCPUs (AMD EPYC).", "Its runs, timed or not, include those on the perfect crystal, and any on an element, but not those behind its hull of competing phases."]}}